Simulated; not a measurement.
{"material": "amorphous Hf₈₇Si₁₃ oxynitride with 31% N", "nominal_atomic_percent": {"Hf": 31.85, "N": 19.65, "O": 43.74, "Si": 4.76}, "how_its_cells_were_made": "The learned potential PET-MAD-S 1.6 cooled 6 melts of about 102 atoms (starting temperature 4100 to 4400 K) at 90 to 98 K/ps, with its pressure corrected to DFT's, to 45% of their starting temperature, and then to 300 K in a few ps. VASP, in r²SCAN+rVV10 without spin, then relaxed each glass's atoms and volume at 0 K. Springs kept the hot anions from pairing. So fast a quench leaves more disorder than a real glass has, and the composition may really crystallise or unmix.", "cell": "Number 2 of 6. One cell's values scatter about the glass's.", "atoms_in_the_cell": {"Hf": 32, "N": 20, "O": 44, "Si": 5}, "structure": {"method": "A learned potential's quench, last relaxed in r²SCAN+rVV10 by our DFT code.", "cubic_cell_side_angstrom": 10.778, "positions_angstrom": {"Hf": [[8.89, 8.23, 0.08], [3.44, 0.08, 6.12], [3.36, 2.81, 3.96], [10.22, 6.2, 7.19], [3.66, 8.21, 3.13], [7.03, 6.57, 2.29], [1.18, 2.24, 1.22], [2.81, 5.49, 0.89], [9.22, 9.15, 4.86], [9.97, 0.43, 7.34], [6.69, 7.22, 5.41], [5.6, 4.07, 7.1], [5.98, 0.44, 3.48], [5.69, 3.76, 0.98], [0.19, 2.27, 4.4], [1.32, 10.3, 3.48], [8.58, 3.5, 6.91], [4.03, 2.25, 9.33], [7.82, 8.86, 7.96], [0.21, 7.74, 2.2], [4.24, 9.25, 8.66], [2.39, 3.51, 6.87], [0.07, 3.07, 8.78], [1.76, 5.65, 4.04], [9.9, 4.43, 1.63], [6.29, 0.93, 7.07], [7.88, 5.3, 9.86], [7.24, 1.52, 10.0], [2.84, 10.24, 0.55], [8.88, 0.65, 2.34], [6.73, 3.59, 4.06], [1.6, 8.28, 5.9]], "N": [[2.45, 9.07, 9.73], [1.85, 1.6, 3.08], [8.81, 7.83, 6.47], [9.26, 5.0, 5.68], [4.24, 0.51, 8.0], [0.25, 8.53, 4.08], [5.2, 0.52, 5.31], [10.11, 2.53, 2.52], [10.61, 5.79, 3.17], [2.79, 9.61, 4.57], [1.96, 9.16, 2.0], [8.86, 6.22, 0.89], [10.27, 2.25, 6.44], [9.38, 9.71, 9.38], [5.98, 2.47, 8.44], [6.65, 8.22, 0.81], [6.15, 5.63, 0.15], [8.29, 7.2, 3.93], [6.95, 2.76, 5.96], [4.76, 9.94, 2.35]], "O": [[6.1, 8.49, 6.91], [10.15, 0.34, 4.03], [8.11, 7.26, 9.2], [3.03, 7.06, 4.75], [6.99, 0.14, 1.2], [5.46, 1.93, 0.11], [8.23, 10.54, 6.56], [0.74, 7.57, 8.11], [9.5, 4.72, 8.54], [5.92, 4.9, 2.66], [3.22, 4.52, 3.0], [9.49, 9.27, 1.75], [4.22, 7.14, 1.14], [6.83, 10.62, 8.79], [8.72, 2.1, 8.52], [8.31, 4.69, 3.19], [3.89, 4.05, 8.16], [2.79, 1.46, 0.18], [2.32, 1.68, 5.74], [5.67, 7.55, 3.67], [2.03, 2.46, 8.53], [0.56, 0.25, 0.69], [3.12, 8.94, 7.05], [0.26, 9.88, 6.33], [10.56, 3.29, 10.68], [2.08, 6.77, 2.35], [1.23, 4.34, 1.43], [7.71, 10.15, 3.75], [0.18, 7.82, 10.78], [5.11, 7.56, 9.3], [0.18, 0.96, 9.06], [9.05, 1.04, 0.26], [4.11, 3.67, 5.62], [0.82, 6.42, 5.75], [7.54, 1.93, 3.18], [5.16, 2.45, 3.07], [2.11, 6.33, 10.05], [0.92, 4.61, 7.6], [4.81, 10.0, 10.57], [6.25, 5.33, 5.42], [3.88, 3.97, 0.17], [1.5, 3.82, 4.86], [7.63, 3.48, 0.15], [7.11, 4.98, 7.98]], "Si": [[5.85, 9.74, 1.05], [1.39, 7.74, 9.62], [10.19, 0.15, 10.26], [9.22, 5.75, 4.18], [5.46, 7.16, 0.03]]}}, "density": {"method": "The volume that VASP's r²SCAN+rVV10 gave after the learned potential's quench.", "known_error": "It was 4% from the measured density (root mean square) in 45 oxide glasses and dense films.", "g_per_cm3": 9.07}, "thermal_conductivity": {"method": "Calculated by the harmonic theory of Allen and Feldman, in r²SCAN+rVV10 without spin, by our plane-wave PAW DFT code. That relaxed the cell's atoms again at its volume, to 0.003 eV/Å, and found its force constants by perturbation theory, at 500 eV and Γ. They were interpolated to 4×4×4 wavevectors, with the long-ranged forces of the Born charges. A mode's diffusivity sums its couplings to the others by the heat flux, and we gave that sum's delta function a Gaussian's standard deviation of 1.2 meV, which is four spacings of the lower half of the modes. The modes have Bose–Einstein statistics, and the structure is frozen at every temperature. Anharmonicity, the long free paths of sound waves, any electrons' heat and a film's interfaces are left out.", "known_error": "It usually reads low, and it failed its check on films. For about 55 bulk oxide glasses at room temperature, it gave a median 0.8 of the measured value, and 0.65 to 1.1 for eight in ten. About a quarter of those were measured as diffusivities, which we multiplied by our own heat capacities. For 19 oxide and nitride films the median was 0.8 too, but that range was 0.5 to 1.6, and it predicted the changes between one laboratory's films no better than assuming none. In–Zn and In–Ga–Zn oxides read 0.45 to 0.75, and no oxide of Hf or Zr could be checked. Other temperatures are nearly unchecked, and the cold values can be much lower still, as Si₃N₄'s was at 100 K.", "at_300_k_w_per_m_k": 0.773, "along_x_y_and_z_at_300_k_w_per_m_k": [0.766, 0.764, 0.789], "by_temperature_w_per_m_k": {"100 K": 0.383, "150 K": 0.523, "200 K": 0.632, "250 K": 0.713, "300 K": 0.773, "400 K": 0.849, "500 K": 0.893, "600 K": 0.919}}, "dielectric_response": {"method": "Perturbation theory in r²SCAN+rVV10 by our DFT code, on a shifted 2×2×2 mesh, with the ions' part from the harmonic modes at Γ. One soft mode can dominate that part in a cell.", "known_error": "These weren't themselves checked against measurements. In 356 oxide cells both constants were a median 2% above those of a method in VASP, whose static constant erred by about 25% against measured oxides. That one was 1.6 to 1.8 times too high for five of nine films with much La or Zr, and only 0.4 to 0.6 of the four highest measured constants, those of Nb₂O₅, SrTa₂O₆, LaLuO₃ and a bismuth borate.", "electronic_dielectric_constant": 5.09, "static_dielectric_constant": 20.9, "mean_born_charges_e": {"Hf": 4.86, "N": -3.06, "O": -2.55, "Si": 3.56}}, "run_times": ["r²SCAN+rVV10 relaxation, perturbation theory with a field and Allen–Feldman sums in our DFT code (101 atoms): 1,057 s on 16 vCPUs (AMD EPYC)."]}